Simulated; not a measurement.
{"series": "Core levels of the products of the adsorption of the compounds MMe3 on amorphous Al₂O₃ with 7.2 OH per nm²", "what_changes": "the central atom M", "about": "These values are gathered from the members' own records, and the series may have further members that aren't given here. A pair of members is compared in the methods that have both. The methods disagree on it if two put it in opposite orders, each by more than any stated margin, and it's otherwise too close to tell if one is within that margin. Signs are counted likewise. A percentage is null where the mean size is within the margin. Agreement between methods doesn't show that they're right.", "quantities": [{"quantity": "shift of the named atom's line from the free molecule's, in eV", "methods_and_checks": ["Plane-wave PAW DFT in VASP 6.6.1, as the difference of total energies with and without a core hole, corrected on a surface for the hole's periodic images. Each functional takes the same structure, which r²SCAN+rVV10 in our DFT code relaxed, mostly from a learned potential's proposal. Each element's binding energies are tied to one measured line, so the functionals' agreement on their size shows little, and it's their changes between members that test them. The runs have a frozen core, and on our test molecules r²SCAN's 2p shifts of Al, Si, P and S were on average 6 to 7% larger than all-electron PySCF's, by up to 0.6 eV, and some metals' were off by as large a share or more. A small shift whose initial- and final-state parts nearly cancel can be off by a larger one. A member with unlike atoms of an element gives the sort that its note names. Unless the quantity names an element, that atom can be of another element from one member to the next, as the one that binds comes first. Outside metals each face has its own zero, its vacuum level, so a change of binding energy between faces includes that of their potentials, and spectra wouldn't show it as it stands. Members can differ in their site and coverage, and their own records have the known errors."], "members": [{"member": "AlMe3", "note": "2p3/2 of Al in C2H6Al, bonded to 2 C, and to 2 O of the surface; counted from free AlMe3's Al bonded to 3 C; its sort is unchecked against measurements", "r²SCAN": -0.99, "HSE06": -0.99, "PBEsol": -1.13}, {"member": "InMe3", "note": "3d5/2 of In in C2H6In, bonded to 2 C, and to 2 O of the surface; counted from free InMe3's In bonded to 3 C; its sort is unchecked against measurements", "r²SCAN": -0.73, "HSE06": -0.7, "PBEsol": -0.87}], "agreement": {"margin": 0.1, "all methods": {"on_each_member's_sign": {"agree": 2, "disagree": 0}, "on_each_pair's_order": {"agree": 1, "disagree": 0}}, "HSE06 against r²SCAN": {"on_each_member's_sign": {"agree": 2, "disagree": 0}, "on_each_pair's_order": {"agree": 1, "disagree": 0}, "mean_difference": 0.015, "mean_absolute_difference_as_percent_of_the_mean_size": 1.7, "mean_absolute_difference_in_changes_between_members_as_percent_of_their_mean_size": 11.5}, "PBEsol against r²SCAN": {"on_each_member's_sign": {"agree": 2, "disagree": 0}, "on_each_pair's_order": {"agree": 1, "disagree": 0}, "mean_difference": -0.14, "mean_absolute_difference_as_percent_of_the_mean_size": 16.3, "mean_absolute_difference_in_changes_between_members_as_percent_of_their_mean_size": 0.0}}}, {"quantity": "C 1s binding energy from the clean face's vacuum level, in eV", "methods_and_checks": ["Plane-wave PAW DFT in VASP 6.6.1, as the difference of total energies with and without a core hole, corrected on a surface for the hole's periodic images. Each functional takes the same structure, which r²SCAN+rVV10 in our DFT code relaxed, mostly from a learned potential's proposal. Each element's binding energies are tied to one measured line, so the functionals' agreement on their size shows little, and it's their changes between members that test them. The runs have a frozen core, and on our test molecules r²SCAN's 2p shifts of Al, Si, P and S were on average 6 to 7% larger than all-electron PySCF's, by up to 0.6 eV, and some metals' were off by as large a share or more. A small shift whose initial- and final-state parts nearly cancel can be off by a larger one. A member with unlike atoms of an element gives the sort that its note names. Unless the quantity names an element, that atom can be of another element from one member to the next, as the one that binds comes first. Outside metals each face has its own zero, its vacuum level, so a change of binding energy between faces includes that of their potentials, and spectra wouldn't show it as it stands. Members can differ in their site and coverage, and their own records have the known errors."], "members": [{"member": "AlMe3", "note": "1s of C in CH3, bonded to 3 H, and to Al of the surface; its sort is unchecked against measurements", "r²SCAN": 287.64, "HSE06": 287.69, "PBEsol": 287.73}, {"member": "InMe3", "note": "1s of C in CH3, bonded to 3 H, and to Al of the surface; its sort is unchecked against measurements", "r²SCAN": 287.85, "HSE06": 287.91, "PBEsol": 287.93}], "agreement": {"margin": 0.1, "all methods": {"on_each_member's_sign": {"agree": 2, "disagree": 0}, "on_each_pair's_order": {"agree": 1, "disagree": 0}}, "HSE06 against r²SCAN": {"on_each_member's_sign": {"agree": 2, "disagree": 0}, "on_each_pair's_order": {"agree": 1, "disagree": 0}, "mean_difference": 0.055, "mean_absolute_difference_as_percent_of_the_mean_size": 0.0, "mean_absolute_difference_in_changes_between_members_as_percent_of_their_mean_size": 4.8}, "PBEsol against r²SCAN": {"on_each_member's_sign": {"agree": 2, "disagree": 0}, "on_each_pair's_order": {"agree": 1, "disagree": 0}, "mean_difference": 0.085, "mean_absolute_difference_as_percent_of_the_mean_size": 0.0, "mean_absolute_difference_in_changes_between_members_as_percent_of_their_mean_size": 4.8}}}, {"quantity": "shift from the substrate's own line, of a surface atom that the species has changed, in eV", "methods_and_checks": ["Plane-wave PAW DFT in VASP 6.6.1, as the difference of total energies with and without a core hole, corrected on a surface for the hole's periodic images. Each functional takes the same structure, which r²SCAN+rVV10 in our DFT code relaxed, mostly from a learned potential's proposal. Each element's binding energies are tied to one measured line, so the functionals' agreement on their size shows little, and it's their changes between members that test them. The runs have a frozen core, and on our test molecules r²SCAN's 2p shifts of Al, Si, P and S were on average 6 to 7% larger than all-electron PySCF's, by up to 0.6 eV, and some metals' were off by as large a share or more. A small shift whose initial- and final-state parts nearly cancel can be off by a larger one. A member with unlike atoms of an element gives the sort that its note names. Unless the quantity names an element, that atom can be of another element from one member to the next, as the one that binds comes first. Outside metals each face has its own zero, its vacuum level, so a change of binding energy between faces includes that of their potentials, and spectra wouldn't show it as it stands. Members can differ in their site and coverage, and their own records have the known errors."], "members": [{"member": "AlMe3", "note": "2p3/2 of surface Al bonded to 4 O, and to C of the species; its sort is unchecked against measurements", "r²SCAN": -0.26, "HSE06": -0.25, "PBEsol": -0.23}, {"member": "InMe3", "note": "2p3/2 of surface Al bonded to 4 O, and to C of the species; its sort is unchecked against measurements", "r²SCAN": -0.15, "HSE06": -0.13, "PBEsol": -0.13}], "agreement": {"margin": 0.1, "all methods": {"on_each_member's_sign": {"agree": 2, "disagree": 0}, "on_each_pair's_order": {"agree": 0, "disagree": 0, "too_close_to_tell": 1}}, "HSE06 against r²SCAN": {"on_each_member's_sign": {"agree": 2, "disagree": 0}, "on_each_pair's_order": {"agree": 1, "disagree": 0}, "mean_difference": 0.015, "mean_absolute_difference_as_percent_of_the_mean_size": 7.3, "mean_absolute_difference_in_changes_between_members_as_percent_of_their_mean_size": 9.1}, "PBEsol against r²SCAN": {"on_each_member's_sign": {"agree": 2, "disagree": 0}, "on_each_pair's_order": {"agree": 0, "disagree": 0, "too_close_to_tell": 1}, "mean_difference": 0.025, "mean_absolute_difference_as_percent_of_the_mean_size": 12.2, "mean_absolute_difference_in_changes_between_members_as_percent_of_their_mean_size": 9.1}}}]}